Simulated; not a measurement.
{"formula": "KLiPaSe3", "space_group": "Cmcm", "property": "relaxed structure and formation energy", "method": {"name": "r²SCAN+rVV10", "program": "dft", "known_error": "On compounds of Pa to Cm in our tests, with or without rVV10, it missed over 50 measured formation enthalpies by 0.07 to 0.08 eV per atom and 147 volumes by 2.2% on average. Its competing phases and elements may have used any of our builds. Put on one zero, their energies agreed within 0.13 meV per atom in nine of ten, but about one magnetic run in fifty ended in another state."}, "notes": ["A learned potential took the relaxation's first steps, and DFT finished it. No distortion of lower symmetry was looked for, except any that an order of spins or orbitals brings, so the crystal may be unstable against one.", "The values with spin–orbit coupling rest on a further run, with no atom moved and the spins started along c. All the others leave it out. With Pa to Cm we haven't tested the coupling's effect on the formation energy against measurement, and it can differ much between functionals and between programs.", "The hull is built from a list of measured and predicted phases of these elements, in the same method. Most of those were relaxed by a learned potential and then loosely by DFT, which in a few left the potential's cell as it was.", "In our tests the cohesive energies of Th to Cm missed by up to 1 eV per atom.", "A label such as Se1 counts that element's sites, in the structure's order.", "The formation energy is relative to bcc K, bcc Li, tetragonal Pa and trigonal Se.", "Our list of phases has no other structure of this formula, so none was compared.", "Few compounds of Pa have been made, so a missing competing phase is likelier than usual.", "A partly filled 5f shell has several states in r²SCAN, and a calculation can end in one that is up to 0.1 eV per atom above the lowest, with another gap and another ranking of the magnetic orders.", "The moments on protactinium are the spins alone, without the orbital moment, which opposes the spin and is usually as large or larger. The real moments on protactinium, and their order, may be quite different, or they may vanish.", "Protactinium has no stable isotope, so this crystal is radioactive.", "Its gap is called direct or indirect in the zone of the magnetic cell, which is twice as large as the crystal's primitive cell and folds its bands. r²SCAN puts the filled 5f levels of protactinium too high and the empty ones too low, so the real gap may be much wider than r²SCAN's.", "With spin–orbit coupling a gap in r²SCAN+rVV10 is usually too narrow, so it needn't be nearer the real one than the gap without.", "r²SCAN+rVV10 can choose the wrong magnetic order, or give one to a crystal that really has none."], "caution": "Some of these results are doubtful; see the notes after them.", "structure": {"cell": {"a": 4.257, "b": 14.027, "c": 10.996}, "sites": [["K", "4c", 0, 0.2572, 0.25], ["Li", "4c", 0, 0.5359, 0.25], ["Pa", "4a", 0, 0, 0], ["Se", "4c", 0, 0.9381, 0.25], ["Se", "8f", 0, 0.37, 0.5562]], "relaxed_in": "r²SCAN+rVV10", "before_relaxation": {"source": "a calculated one from the Open Quantum Materials Database", "space_group": "Cmcm", "cell": {"a": 4.26, "b": 14.429, "c": 10.997}, "sites": [["K", "4c", 0, 0.2559, 0.25], ["Li", "4c", 0, 0.5327, 0.25], ["Pa", "4a", 0, 0, 0], ["Se", "4c", 0, 0.9373, 0.25], ["Se", "8f", 0, 0.3739, 0.5564]]}}, "values": {"formation_energy_eV_per_atom": -1.609, "energy_above_hull_meV_per_atom": 0, "cohesive_energy_eV_per_atom": 4.53, "band_gap_eV": 0.85, "gap_is_direct": false, "least_direct_gap_eV": 0.87, "density_g_per_cm3": 5.2, "volume_Å3_per_atom": 27.36, "magnetic_order": "antiferromagnetic", "kind_of_order_is_decided_in_this_method": true, "net_moment_μB_per_formula_unit": 0.0, "formation_energy_with_spin_orbit_eV_per_atom": -1.607, "band_gap_with_spin_orbit_eV": 0.71, "dimensions_of_bonding": 3, "is_polar": false, "nearest_neighbours_Å": {"Li–Se": 2.51, "Pa–Se": 2.87, "K–Se": 3.31}, "neighbours": {"K": "8 Se (2 at 3.31, 4 at 3.50 and 2 at 3.72 Å)", "Li": "4 Se (2 at 2.51 and 2 at 2.53 Å) [LiSe₄ tetrahedron, angles 107 to 116°]", "Pa": "6 Se (4 at 2.87 and 2 at 2.88 Å) [PaSe₆ octahedron, angles 84 to 96°]", "Se1": "2 Li at 2.53 Å (114° apart), 2 Pa at 2.88 Å and 2 K at 3.31 Å", "Se2": "1 Li at 2.51 Å, 2 Pa at 2.87 Å and 3 K (2 at 3.50 and 1 at 3.72 Å)"}, "shortest_distances_of_other_pairs_Å": {"Li–Pa": 3.51, "K–Li": 3.77}, "lowest_mixture_of_other_formulas": [{"formula": "KLiPa2Se5", "space_group": "I4/mcm", "share_of_atoms": 0.5, "formation_energy_eV_per_atom": -1.619, "structure_is_from": "Alexandria"}, {"formula": "K2PaSe3", "space_group": "C2/m", "share_of_atoms": 0.333, "formation_energy_eV_per_atom": -1.662, "structure_is_from": "Alexandria"}, {"formula": "Li2Se", "space_group": "Fm-3m", "share_of_atoms": 0.167, "formation_energy_eV_per_atom": -1.42, "structure_is_from": "the Materials Project"}], "energy_above_that_mixture_meV_per_atom": -9}, "notes_on_the_results": {"notes": ["Through its 4 Se, Li shares edges with 4 Pa, and corners with 2 Li (Li–Se–Li 114°). Through its 6 Se, Pa shares edges with 4 Li and 2 Pa, and corners with 2 Pa (Pa–Se–Pa 145°). That count leaves out K.", "Its band edges weren't searched for again with spin–orbit coupling, so its gap with that may be too wide."]}, "run_times": {"relaxation_and_ground_state": ["The learned potential PET-MAD, first guess at the structure, which DFT may not use (12 atoms): 16 s on 4 vCPUs (AMD EPYC).", "r²SCAN+rVV10 single point (12 atoms, 48 k-points, spin-polarised): 2.5 min on 4 vCPUs (Intel Xeon).", "r²SCAN+rVV10 relaxation (12 atoms, 81 k-points, spin-polarised, 6 steps): 13 s on 16 vCPUs (AMD EPYC).", "r²SCAN+rVV10 single point, 14 runs (spin-polarised): from 12 s (12 atoms, 80 k-points, light settings) to 51 s (24 atoms, 72 k-points) on 16 vCPUs, summing to 5.7 min.", "r²SCAN+rVV10 single point (12 atoms, 81 k-points, light settings): 18 s on 4 vCPUs (Intel Xeon).", "r²SCAN+rVV10 single point with band energies, 3 runs (24 atoms, spin-polarised): from 24 s (20 k-points, bands at 15 k-points) to 2.3 min (72 k-points, bands at 99 k-points) on 16 vCPUs (Intel Xeon), summing to 4.0 min.", "r²SCAN+rVV10+SOC single point with band energies (24 atoms, 20 k-points, bands at 15 k-points): 1.7 min on 16 vCPUs (Intel Xeon).", "Together these used 3.3 vCPU-hours."]}}